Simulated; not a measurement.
{"formula": "Mn2InCr3Se8", "space_group": "R-3m", "property": "surface energy and band edges", "of": {"face": "(1 0 -1 0)", "termination": "half a plane of Cr2Se4, with Se at 1.02 Å beneath it as cut"}, "method": {"name": "r²SCAN on a slab, with HSE06 for the band edges that are marked so", "program": "dft", "known_error": "Magnets with a gap are untested, and on ten faces of other crystals ionisation energies were on average 0.8 eV too low in r²SCAN and 0.4 eV off in HSE06, and up to 1.7 and 1.1 too low."}, "notes": ["Those differ slightly, which adds to the error of any difference between the runs, and can by itself fail a check.", "The slab was started in the crystal's magnetic order, and no other was tried at the face.", "The band edges are the crystal's own, and leave out the face's states in the gap.", "The moments are sizes, for each element's outermost atoms, however deep those lie. Each is within a sphere whose radius is about 0.4 of its atom's shortest bond, so a change in that bond at the face changes the value by that alone.", "The cut leaves half of one plane on each side, and a face that ends in a whole plane can have very different values.", "The cut breaks 8.3 Cr–Se (2.56 to 2.59 Å), 4.2 In–Se (2.71 Å) and 1.4 Mn–Se (2.51 Å) bonds per nm², for the two new faces together.", "The slab's atoms weren't shaken in DFT, so any distortion that orders the orbitals at the face may have been missed. In our tests with a U on six faces whose ions have a choice of orbitals, shaking lowered two surface energies, by 12 and 23%.", "The slab is bare and stoichiometric. A learned potential (PET-OMat) chose its cut and starting positions, from which r²SCAN relaxed it, with its middle held. A reconstruction may have been missed.", "The remaining notes are on the crystal's structure and ground state.", "r²SCAN can choose the wrong magnetic order, or give one to a crystal that really has none."], "caution": "Some of these results are doubtful; see the notes after them.", "values": {"surface_energy_J_per_m2": 0.86, "ionisation_energy_eV": 5.57, "electron_affinity_eV": 5.11, "ionisation_energy_hse06_eV": 5.83, "electron_affinity_hse06_eV": 4.87, "gap_at_face_eV": 0.19, "filled_surface_states_above_valence_top_eV": 0.27, "tensile_surface_stress_averaged_over_directions_N_per_m": 0.2, "outer_atoms_move_out_from_slab_middle_A": {"Cr": -1.95, "Se": -0.19}, "moment_within_spheres_of_topmost_atoms_μB": {"Cr": 2.78, "Mn": 4.13}, "their_moment_within_spheres_in_the_crystal_μB": {"Cr": 3.05, "Mn": 4.25}}, "structure": {"cell": {"a": 7.613, "c": 18.903}, "sites": [["Mn", "6c", 0, 0, 0.3738], ["In", "3a", 0, 0, 0], ["Cr", "9d", 0.5, 0, 0.5], ["Se", "6c", 0, 0, 0.239], ["Se", "18h", 0.1578, 0.8422, 0.0922]], "relaxed_in": "r²SCAN", "starting_structure": "a calculated one, made by putting other elements into a structure from the Materials Project or the Crystallography Open Database and relaxing it with the learned potential PET-OMat", "slab": {"atoms": 112, "thickness_A": 17.6, "surface_cell": {"a": 7.61, "b": 18.9, "gamma": 90.0}}}, "ground_state": {"method": "r²SCAN", "program": "dft", "energy_above_hull_meV_per_atom": 19, "magnetic_order": "ferromagnetic"}, "notes_on_the_results": {"notes": ["Relaxing forms new Cr–Se bonds of 2.52 Å in place of severed ones.", "It moves Cr atoms by up to 2.1 Å, so the values are of a face that has rearranged, and may no longer end as it was cut.", "The remaining notes are on the crystal's structure and ground state.", "The gap depends on the magnetic order: on the k-points of the final runs in r²SCAN, an order with opposed spins at +2.7 meV per Mn or Cr atom has a gap about 0.5 eV wider than the given order's.", "Without a U, the gap in r²SCAN of a compound with moments on an open d shell can be several times too narrow."]}, "run_times": {"this_property": ["The learned potential PET-OMat, first guess at the structure, which DFT may not use (14 atoms): 11 s on 4 vCPUs (AMD EPYC).", "The learned potential PET-OMat, screening and relaxations of candidate slabs, 4 runs (at most 96 atoms): from 68 s (1 face) to 5.7 min (13 faces) on 16 vCPUs, summing to 10 min.", "r²SCAN relaxation in a fixed cell, 6 runs (spin-polarised, cell with vacuum): from 95 s (56 atoms, 6 k-points, 9 steps) to 8.9 min (84 atoms, 15 k-points, 5 steps) on 16 vCPUs, summing to 32 min.", "r²SCAN relaxation in a fixed cell, 2 runs (56 atoms, spin-polarised, cell with vacuum): 10 s (15 k-points, 5 steps) and 10 s (9 k-points, 6 steps) on one H100 GPU.", "r²SCAN single point, 3 runs (spin-polarised): from 8 s (14 atoms, 768 k-points) to 15 s (56 atoms, 64 k-points, cell with vacuum) on one H100 GPU, summing to 33 s.", "r²SCAN single point, 16 runs (spin-polarised): from 24 s (14 atoms, 176 k-points) to 24 min (84 atoms, 64 k-points, cell with vacuum) on 16 vCPUs, summing to 86 min.", "r²SCAN single point, 2 runs (14 atoms, spin-polarised): 93 s (128 k-points) and 1.8 min (112 k-points) on 4 vCPUs (Intel Xeon).", "HSE06 single point with band energies (14 atoms, 3×3×3 k-mesh, bands at 5 k-points, spin-polarised): 50 s on 16 vCPUs (AMD EPYC).", "PBEsol+U single point, 6 runs (14 atoms, 2×2×2 k-mesh, spin-polarised): 6 to 21 s each on 4 vCPUs, summing to 67 s.", "PBEsol+U search for the lowest filling of the orbitals (14 atoms, 2×2×2 k-mesh, spin-polarised, light settings): 4.4 min on 4 vCPUs (Intel Xeon 6975P-C).", "HSE06 single point with band energies (14 atoms, 3×3×3 k-mesh, bands at 5 k-points, spin-polarised): 2.7 min on 16 vCPUs (AMD EPYC).", "r²SCAN single point with band energies, 2 runs (14 atoms, bands at 1 k-point, spin-polarised): 20 s (3×3×3 k-mesh) and 43 s (4×4×4 k-mesh) on 4 vCPUs (Intel Xeon).", "r²SCAN single point with band energies (112 atoms, 8 k-points, bands at 10 k-points, spin-polarised, cell with vacuum): 16 min on 16 vCPUs (Intel Xeon).", "HSE06 single point, 2 runs (spin-polarised, cell with vacuum): 17 min (56 atoms, 6 k-points) and 19 min (70 atoms, 3 k-points) on 16 vCPUs.", "HSE06 single point (56 atoms, 9 k-points, spin-polarised, cell with vacuum): 16 min on 32 vCPUs (Intel Xeon).", "Together these used 58 vCPU-hours and 53 s of an H100.", "These runs were for 5 cuts of its faces together."]}}